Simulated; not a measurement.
{"property": "formation energy and charge levels of a defect in a 2D semiconductor or insulator", "host": "monolayer WSe₂ (2H)", "formula": "WSe2", "defect": "Mn on a site of Se", "symbol": "Mn_Se", "series": ["Atoms on a site of Se, in monolayer WSe₂, with what is put in changing", "Monolayers with Mn on the site of an anion, with the host changing"], "method": "Plane-wave PAW DFT in our DFT code, on a free-standing monolayer that repeats only in its plane, with no symmetry and no vibrations. r²SCAN+rVV10 made 84 rough relaxations in a cell of 48 sites at one k-point, from different sites, remade bonds, random moves and net spins, and from the lowest neutral shapes among 120 relaxations in the learned potential PET-MAD and in another. r²SCAN+rVV10 relaxed the lowest few at each charge in the main cell of 108 sites at Γ, and HSE06, which has no dispersion here, relaxed the lowest few of those, and each charge's shape at the next. r²SCAN+rVV10 also tried HSE06's lowest. rev-vdW-DF2 relaxed only r²SCAN+rVV10's lowest, or failing that HSE06's. Each of these three functionals has its own lattice, which is held. Forces were brought under 0.025 eV/Å. The charges from −2 to +2 were tried. The screened hybrid is a single point on HSE06's structure. It is r²SCAN with a share of exact exchange that follows the sheet's calculated screening, from 6% at short range to 100% at long range. Spin–orbit coupling is only in the values that name it, which are single points with any moment along the normal. Each listed charge's lowest state in the main cell was tested by our DFT code's search for lower electronic states. A charged cell is corrected to a lone defect by our own form of the dielectric-slab correction (after Komsa and others, Phys. Rev. X 4, 031044), with r²SCAN+rVV10's static polarisabilities and the far atoms' potentials.", "lab_check_and_known_error": "This kind missed its lab check for levels, sites and ionisation energies, and passed it for the type of doping. The levels were measured by tunnelling in Mo and W dichalcogenides on substrates, while these sheets are free, and are themselves uncertain by 0.1 to 0.35 eV. With spin–orbit shifts added, HSE06's one-electron levels missed 21 measured depths by 0.30 eV on average (14% of the gap, against a mark of 10%), mostly by being shallower, and ordered 87% of clearly different pairs rightly. Its charge transition levels missed 12 by 0.29 eV (15%), the screened hybrid's by 0.27 (14%), and both ordered only 55% rightly. HSE06 had the measured type of doping in 24 of 26 cases, and the site, shape or spin in 10 of 14, some of them measured on thicker crystals, and two hosts' ionisation energies missed by 3% on average. Before doubtful measurements were set aside those were 25 of 29, 10 of 15 and, for three hosts, 6%. No formation energy was checked against a measurement. In r²SCAN+rVV10, and mostly in Mo and W dichalcogenides, a cell about twice as large moved formation energies and levels by 0.02 eV on average (under 1% of the mean energy or gap), though a shallow carrier's can move by 0.2. In that functional VASP repeated 49 formation energies to 0.02 eV on average (0.7% of their mean size), and 99 levels to under 0.01 eV (0.3% of the gap). In 59 cases from across this kind, a search with three times the starts found an HSE06 state that was over 0.1 eV lower (4% of a typical gap) at 10 of 195 charges, by up to 0.85 eV, though at none in a Mo or W dichalcogenide.", "definitions": "A defect counts as named while its guests stay near their sites and no other atom leaves its own by most of a bond. Other defects of the same atoms, such as swaps, weren't searched in full. Charge transition levels are thermodynamic, between the lowest shapes and spins found at each charge, and include the weakly screened energy of charging a sheet in vacuum. Of the band gaps, only the screened hybrid's and G₀W₀'s have that energy too, so a level just beyond another method's edge (a negative depth) can be inside a free sheet's gap. The screened hybrid's depths can be a few tenths of an eV too large, as its gap is mostly wider than G₀W₀'s and lacks spin–orbit coupling. A substrate or a dielectric would narrow the gap, and make donors and acceptors shallower. A carrier spreads over the cell if its mean weight on the outer half of the atoms is over 60% of that on all. A charge that is only such a carrier isn't counted, and a method that doesn't hold a charge has no value for its levels. A defect that is positive at mid-gap acts as a donor, and one that is negative as an acceptor, while a neutral one may still be a deep trap. There two charges are given where a level lies within 0.1 eV, and a neutral defect's spread carrier counts as given up. The screening length is 2π times the in-plane polarisability. One-electron levels are Kohn–Sham eigenvalues above that method's valence band, aligned by the far atoms with no charge correction. They're among the ten bands on either side of the last filled one, less those that spread over the cell. Without spin or spin–orbit coupling each holds two electrons. HSE06's solid reservoirs have r²SCAN+rVV10's cells, which are scaled to its own minimum unless they hold layers, chains or molecules. In a limit that is rich in one of the host's elements, the monolayer sets the other's, and no further compound is considered. A method in which the monolayer is unstable against its elements has no such limits. Heights count from the bent sheet, and nearest atoms are in Å from the defect's middle, with z along the normal. Moments are Hirshfeld's. A small v is a vacancy.", "notes": ["The functionals differ over magnetic metals, and HSE06 suits them least, so formation energies from metallic Mn are less sure, though the levels don't rest on that. In HSE06, r²SCAN+rVV10 and rev-vdW-DF2 that metal has 4.0, 2.8 and 0.5 μB, and a cohesion of 2.3, 3.3 and 4.0 eV an atom.", "Mn_Se(+1) has opposed moments in HSE06, which favours them, so it may be a broken-symmetry stand-in for the true spin state. Its largest moment is 4.3 μB there, and 4.1 in r²SCAN+rVV10.", "Mn_Se(0) has opposed moments in HSE06, which favours them, so it may be a broken-symmetry stand-in for the true spin state. Its largest moment is 4.2 μB there, and 3.9 in r²SCAN+rVV10.", "Mn_Se(-1) has opposed moments in HSE06, which favours them, so it may be a broken-symmetry stand-in for the true spin state. Its largest moment is 4.3 μB there, and 4.0 in r²SCAN+rVV10.", "At the charge +2, HSE06 didn't hold a further hole at the defect.", "In r²SCAN+rVV10 the level to the charge -2 lies well inside the conduction band, and isn't listed.", "In HSE06 the charge +1 is stable over less than 0.15 eV, which is within the method's error."], "host_values": {"lattice_constants_Å": {"HSE06": [3.287], "r²SCAN+rVV10": [3.299], "rev-vdW-DF2": [3.304]}, "bonds_in_HSE06_Å": {"W–Se": [2.52]}, "band_gap_eV": {"HSE06": 2.08, "screened hybrid": 2.58, "r²SCAN+rVV10": 1.7, "rev-vdW-DF2": 1.6, "r²SCAN+rVV10 with spin–orbit coupling": 1.41, "G₀W₀ from r²SCAN, on HSE06's structure": 2.35}, "valence_band_from_the_vacuum_eV": {"HSE06": -5.47, "screened hybrid": -5.77, "r²SCAN+rVV10": -5.34, "rev-vdW-DF2": -5.31, "r²SCAN+rVV10 with spin–orbit coupling": -5.09}, "static_screening_length_in_r²SCAN+rVV10_Å": 44.1, "formation_energy_eV_per_formula_unit": {"HSE06": -1.94, "r²SCAN+rVV10": -1.62, "rev-vdW-DF2": -1.48}}, "formation_energy_when_neutral_eV": {"from α-Mn and solid Se (P3_121)": {"HSE06": 2.69, "r²SCAN+rVV10": 2.93, "rev-vdW-DF2": 3.41}, "on the two limits": "They are lower bounds, since a guest's own compounds with the host's elements may form first, which can raise them by several eV.", "W-rich, with Mn from α-Mn": {"HSE06": 1.72, "r²SCAN+rVV10": 2.12, "rev-vdW-DF2": 2.66}, "Se-rich, with Mn from α-Mn": {"HSE06": 2.69, "r²SCAN+rVV10": 2.93, "rev-vdW-DF2": 3.41}}, "charge_with_the_Fermi_level_at_mid_gap": {"HSE06": "0", "screened hybrid": "0", "r²SCAN+rVV10": "0", "rev-vdW-DF2": "0"}, "charges_stable_within_the_gap": {"HSE06": [1, 0, -1], "screened hybrid": [1, 0, -1]}, "charge_transition_levels": [{"transition": "(+1/0)", "from_the_vacuum_eV": {"HSE06": -5.36, "screened hybrid": -5.45, "r²SCAN+rVV10": -5.47, "rev-vdW-DF2": -5.51, "r²SCAN+rVV10 with spin–orbit coupling": -5.42}, "above_the_valence_band_eV": {"HSE06": 0.11, "screened hybrid": 0.32, "r²SCAN+rVV10": -0.13, "rev-vdW-DF2": -0.2, "r²SCAN+rVV10 with spin–orbit coupling": -0.33}, "below_the_conduction_band_eV": {"HSE06": 1.96, "screened hybrid": 2.26, "r²SCAN+rVV10": 1.83, "rev-vdW-DF2": 1.8, "r²SCAN+rVV10 with spin–orbit coupling": 1.74}}, {"transition": "(0/-1)", "from_the_vacuum_eV": {"HSE06": -3.61, "screened hybrid": -3.61, "r²SCAN+rVV10": -3.63, "rev-vdW-DF2": -3.67, "r²SCAN+rVV10 with spin–orbit coupling": -3.63}, "above_the_valence_band_eV": {"HSE06": 1.87, "screened hybrid": 2.16, "r²SCAN+rVV10": 1.71, "rev-vdW-DF2": 1.65, "r²SCAN+rVV10 with spin–orbit coupling": 1.46}, "below_the_conduction_band_eV": {"HSE06": 0.21, "screened hybrid": 0.42, "r²SCAN+rVV10": -0.01, "rev-vdW-DF2": -0.05, "r²SCAN+rVV10 with spin–orbit coupling": -0.05}}], "agreement_of_the_methods": "HSE06, r²SCAN+rVV10 and rev-vdW-DF2 agree on the sign of the formation energy from the elements, and span 0.72 eV, or 21% of the largest. HSE06, screened hybrid, r²SCAN+rVV10 and rev-vdW-DF2 agree on its charge at mid-gap. From the vacuum, the 4 functionals' (+1/0) levels span 0.15 eV, or 7% of HSE06's gap. From the vacuum, the 4 functionals' (0/-1) levels span 0.06 eV, or 3% of HSE06's gap.", "states": [{"charge": 1, "method": "HSE06", "net_spin_μB": 4, "structure": "One Mn lies 0.34 Å outwards and 0.41 Å sideways from a site of Se, with 3 W at 2.69 (×2) and 2.98 Å and 2 Se at 2.86 and 2.88 Å.", "largest_moments_μB": ["Mn 4.35", "W -0.32", "W -0.30", "W 0.09", "W 0.06"], "Bader_charges_e": ["Mn +0.74"], "one_electron_levels_in_the_gap_eV": {"HSE06": ["1.42 (×2): up, empty, 62% on W, 28% on Se, 10% on Mn", "1.81: up, empty, 42% on Mn, 33% on W, 25% on Se", "0.90: down, empty, 56% on W, 26% on Se, 18% on Mn"], "r²SCAN+rVV10 with spin–orbit coupling": ["0.21: empty", "0.83: empty", "0.96: empty", "1.31: empty", "1.38: empty"]}, "charge_correction_eV": 0.8, "nearest_atoms": ["Mn 0.00 0.00 1.93", "W -1.91 1.07 -0.09", "W -0.41 -1.68 -0.14", "W 1.24 1.16 -0.14", "Se 2.84 0.20 1.62", "Se 1.23 -2.58 1.62", "Se -1.94 2.95 1.61", "Se -3.55 0.17 1.61", "Se 1.25 3.00 1.60", "Se -1.99 -2.61 1.61", "Se -0.35 0.18 -1.82", "W 2.89 -1.69 -0.05"], "next_states_found": [{"higher_by_eV": {"HSE06": 0.65}, "net_spin_μB": 6, "structure": "One Mn lies 0.43 Å outwards and 0.32 Å sideways from a site of Se, with 3 W at 2.79 (×2) and 2.95 Å and 2 Se at 2.93 and 2.95 Å."}]}, {"charge": 0, "method": "HSE06", "net_spin_μB": 3, "structure": "One Mn lies 0.21 Å outwards from a site of Se, with 3 W at 2.68 Å.", "largest_moments_μB": ["Mn 4.18", "W -0.40", "W -0.40", "W -0.40"], "Bader_charges_e": ["Mn +0.66"], "one_electron_levels_in_the_gap_eV": {"HSE06": ["1.76 (×2): up, empty, 60% on W, 28% on Se, 12% on Mn", "0.11 (×2): down, filled, 64% on W, 27% on Se, 9% on Mn"], "r²SCAN+rVV10 with spin–orbit coupling": ["1.11: empty", "1.20: empty"]}, "nearest_atoms": ["Mn 0.00 0.00 1.80", "W -1.62 0.93 -0.12", "W 0.00 -1.87 -0.13", "W 1.62 0.94 -0.13", "Se 1.61 -2.78 1.61", "Se 3.21 -0.01 1.61", "Se -1.60 2.78 1.61", "Se 1.60 2.79 1.61", "Se -3.21 -0.01 1.61", "Se -1.61 -2.78 1.61", "Se 0.00 0.00 -1.80"], "next_states_found": [{"higher_by_eV": {"HSE06": 0.64}, "net_spin_μB": 5, "structure": "One Mn lies 0.30 Å outwards and 0.15 Å sideways from a site of Se, with 3 W at 2.68 (×2) and 2.91 Å and 2 Se at 3.10 Å."}]}, {"charge": -1, "method": "HSE06", "net_spin_μB": 4, "structure": "One Mn lies 0.17 Å outwards from a site of Se, with 3 W at 2.67 (×2) and 2.69 Å.", "largest_moments_μB": ["Mn 4.30", "W -0.33", "W -0.25", "W 0.11"], "Bader_charges_e": ["Mn +0.65"], "one_electron_levels_in_the_gap_eV": {"HSE06": ["1.26: up, filled, 60% on W, 27% on Se, 13% on Mn", "2.02: up, empty, 66% on W, 25% on Se, 9% on Mn", "0.42: down, filled, 56% on W, 27% on Se, 17% on Mn", "0.46: down, filled, 57% on W, 25% on Se, 18% on Mn"], "r²SCAN+rVV10 with spin–orbit coupling": ["0.16: filled", "0.25: filled", "1.08: filled", "1.39: empty"]}, "charge_correction_eV": 0.7, "nearest_atoms": ["Mn 0.00 0.00 1.77", "W 1.59 1.02 -0.10", "W -1.58 1.04 -0.11", "W 0.02 -1.90 -0.14", "Se -3.17 0.04 1.60", "Se 3.19 0.03 1.61", "Se -1.59 -2.76 1.61", "Se 1.62 -2.77 1.61", "Se 1.59 2.86 1.62", "Se -1.58 2.86 1.62", "Se 0.01 0.03 -1.76"], "next_states_found": [{"higher_by_eV": {"HSE06": 0.54}, "net_spin_μB": 6, "structure": "One Mn lies 0.25 Å outwards and 0.17 Å sideways from a site of Se, with 3 W at 2.67, 2.72 and 2.84 Å and 2 Se at 3.07 and 3.10 Å."}]}], "lowest_neutral_shapes_of_the_search": [{"method": "r²SCAN+rVV10, roughly, in the small cell", "above_the_lowest_eV": 0.0, "net_spin_μB": 3, "structure": "One Mn lies 0.14 Å outwards from a site of Se, with 3 W at 2.63 Å."}, {"method": "r²SCAN+rVV10, roughly, in the small cell", "above_the_lowest_eV": 0.76, "net_spin_μB": 5, "structure": "One Mn lies 0.26 Å outwards and 0.22 Å sideways from a site of Se, with 3 W at 2.63 (×2) and 2.92 Å and 2 Se at 3.05 Å."}], "run_times": ["r²SCAN+rVV10 single point in our DFT code (48 atoms): 18 s on 4 vCPUs (AMD EPYC).", "r²SCAN+rVV10 rough relaxations of the search, up to eight in turn, in our DFT code, 20 runs (48 atoms): 207 to 3,167 s each on 4 vCPUs (AMD EPYC, Intel Xeon).", "relaxations with a learned potential, and not DFT (48 atoms): 6 s on one shared H100.", "relaxations with the learned potential PET-MAD, and not DFT (48 atoms): 62 s on 16 vCPUs (Intel Xeon).", "r²SCAN+rVV10 single point in our DFT code, 5 runs (108 atoms): 36 to 159 s each on 16 vCPUs (AMD EPYC, AMD EPYC 9755, Intel Xeon).", "r²SCAN+rVV10 relaxation in our DFT code, 12 runs (108 atoms): 99 to 524 s each on 16 vCPUs (AMD EPYC, Intel Xeon).", "HSE06 single point in our DFT code (108 atoms): 14 s on one H200.", "HSE06 relaxation in our DFT code, 9 runs (108 atoms): 17 to 26 s each on one H100.", "HSE06 search for a lower electronic state in our DFT code, 3 runs (108 atoms): 45 to 54 s each on one H100.", "r²SCAN+rVV10 search for a lower electronic state in our DFT code, 3 runs (108 atoms): 645 to 738 s each on 16 vCPUs (Intel Xeon).", "screened hybrid single point in our DFT code (108 atoms): 24 s on one H100.", "screened hybrid single point with a search for a lower electronic state in our DFT code, 3 runs (108 atoms): 88 to 103 s each on one H100.", "rev-vdW-DF2 single point in our DFT code (108 atoms): 27 s on 16 vCPUs (AMD EPYC).", "rev-vdW-DF2 relaxation with a search for a lower electronic state in our DFT code, 3 runs (108 atoms): 162 to 575 s each on 16 vCPUs (AMD EPYC, Intel Xeon).", "r²SCAN+rVV10 spin–orbit single point in our DFT code (108 atoms): 14 s on one H100.", "r²SCAN+rVV10 spin–orbit single point with a search for a lower electronic state in our DFT code, 3 runs (108 atoms): 37 to 51 s each on one H100."]}